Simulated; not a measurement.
{"material": "amorphous SiO₂/largely crystalline HfO₂ with an oxide layer of 50% Dy and 50% Gd, at 3.6×10¹⁴ cations/cm²", "family": "thinner and thicker dipole layers between amorphous silica and largely crystalline hafnia", "design": {"dopant": "Dy", "codopant": "Gd", "share": 50, "cations": 4}, "added_cations_1e14_per_cm2": {"Dy": 1.81, "Gd": 1.81}, "method": "Learned potentials made this structure. NEP89 quenched the two films, and PET-MAD relaxed them, and then, with every mass set to 25 u, melted the middle of the stack at 5000 K, held it at 3200 K for 4.5 ps, cooled it to 1400 K in 9 ps and then to 100 K, and relaxed it. r²SCAN in VASP at 420 eV (PAW, Γ point, dipole correction) then relaxed it for up to 12 steps, towards 0.12 eV/Å. Atoms tagged 0 stayed where the potentials put them, and those tagged 2 moved as one body. A threshold shift is the vacuum step of a blank, which is the same stack with a layer of HfO₂, less this stack's. The learned potential is poor for open 4f shells, so it melted Y in place of Dy, and only the DFT relaxation tells the two apart. There Dy is trivalent, with its 4f electrons held in the core, so their levels are left out of the gap. The learned potential is poor for open 4f shells, so it melted Y in place of Gd, and only the DFT relaxation tells the two apart. There Gd is trivalent, with its 4f electrons held in the core, so their levels are left out of the gap. Our DFT code has no PAW file of Eu, Gd or Yb with 4f in the core, so VASP calculated these cells. The undoped ones are our DFT code's. The blank's layer has as many cations as this one. What HSE06 adds to the blank is taken from a blank with eight. No cell was tested for whether bonds still join the silica to the hafnia.", "check_against_measurements": "At this dose the method failed its check. With La, Al and Y, mean shifts from the blank were 0.165 V off, where predicting no shift gives 0.166, though the three came out in the measured order. From the stack with no layer, which wasn't the check's zero, they were 0.05 V off. The measured values were interpolated or scaled from other doses, and the other elements and quantities are unchecked at this one. Measured with Dy alone, in other stacks: about −0.25 V from a 1 nm cap, of which an unknown share reached the interface (Van Elshocht et al., Journal of Vacuum Science and Technology B 27, 209, 2009). Measured with Gd alone, in other stacks: about −0.35 V from a cap of unknown dose, though +0.11 V without the gate's silicon overlayer (Caraveo-Frescas et al., Applied Physics Letters, 2012).", "limits": "There is no silicon channel, gate metal or fixed charge, and the layer was put at the interface by hand. The potentials have no explicit long-range electrostatics. PET-MAD's energies favour large dipoles more than r²SCAN's do, so it probably exaggerates differences between layers. The slab's free faces can set its gap. The melt's height is fixed by an assumed volume for each oxide, which the added thickness mostly repeats.", "note": "This is one small glass. Its step scatters from glass to glass by 0.6 to 1.2 V, depending on the layer, so only the mean of many is a prediction. A state's shares are of its weight inside VASP's PAW spheres, and another division would give other shares.", "caution": "Some of these results are doubtful; see the notes after them.", "zero_of_the_shifts": "The blank only adds HfO₂ to HfO₂, which should shift nothing, yet its vacuum step lies 0.21 ± 0.05 V from that of the stack with no layer, for an unknown cause. So the zero of these shifts is unsure by about that much, and those from the blank were mostly more negative than the measured ones.", "threshold_shift_of_all_cells_V": {"mean": -0.305, "standard_error": 0.072, "cells": 127, "mean_from_the_stack_with_no_layer": -0.09}, "r2SCAN": {"vacuum_step_hafnia_less_silica_eV": -0.734, "slab_gap_eV": 3.602, "highest_filled_state_shares": {"O": 0.89, "Si": 0.0, "Hf": 0.02, "Dy": 0.05, "Gd": 0.04}, "lowest_empty_state_shares": {"O": 0.14, "Si": 0.0, "Hf": 0.86, "Dy": 0.0, "Gd": 0.0}, "threshold_shift_V": -1.135, "largest_force_left_eV_per_angstrom": 0.127, "dopants": {"Dy": {"effective_coordination_number": 4.59, "oxygen_bond_angstrom": 2.222, "share_of_its_oxygens_on_Si": 0.33, "share_of_its_oxygens_on_Hf": 0.67}, "Gd": {"effective_coordination_number": 4.61, "oxygen_bond_angstrom": 2.273, "share_of_its_oxygens_on_Si": 0.5, "share_of_its_oxygens_on_Hf": 0.5}}, "Si_O_Si_bridges": 46, "oxygens_on_one_Si": 4, "O_O_bonds": 0}, "structure_from_the_learned_potentials": {"cell_angstrom": [10.5, 10.5, 28.0], "elements": "O O O O Si O O Si Si Si O O Si O O O O Si Si O O O O O Si Si O Si O O O O O Si Si Si O Si Si Si Si O O O O O O Si O O O O O O O O O O Si Si Si O O Si O O Si O O O Si O O O Hf O O Hf O O O Hf O O Hf O Hf Hf O O O O Hf Hf Hf O O O Hf Hf O O O O O O O Hf Hf Hf Hf O O Hf Hf O O O O Hf O O Hf Hf O Hf O Hf O O O Hf O O O O O O Hf O O O O O O O O O Dy O Gd Gd O Dy", "tags": "0100101111100111011011101001101010000000011100100110101000010000011011102121121212222122211211122112222222111111122211111211211212121212222212111111111111", "positions_angstrom": [[6.782, 2.084, 7.49], [9.302, 8.4, 10.507], [2.41, 1.189, 8.287], [6.141, 0.869, 5.25], [0.862, 6.287, 12.392], [6.708, 7.78, 6.518], [6.448, 5.962, 12.313], [10.431, 0.75, 11.518], [10.395, 5.223, 9.79], [6.091, 8.888, 12.749], [2.29, 2.981, 11.855], [4.824, 8.987, 5.371], [7.979, 6.825, 6.936], [4.868, 2.284, 11.943], [4.816, 6.032, 9.934], [0.907, 6.149, 10.733], [10.348, 5.186, 8.172], [2.496, 0.313, 9.691], [8.403, 7.256, 9.791], [9.706, 1.882, 7.892], [1.348, 0.678, 10.779], [7.757, 8.588, 12.661], [8.917, 5.781, 10.214], [5.014, 4.557, 7.687], [5.212, 0.924, 11.155], [10.426, 5.354, 6.556], [1.465, 5.712, 6.104], [0.762, 3.418, 11.845], [2.21, 9.284, 9.262], [2.702, 5.34, 8.382], [0.145, 3.724, 10.375], [10.083, 3.88, 6.0], [10.447, 2.106, 12.466], [9.359, 0.531, 8.727], [7.016, 2.098, 5.877], [4.957, 0.007, 5.978], [5.346, 5.989, 5.428], [6.513, 0.741, 8.347], [1.21, 9.049, 8.01], [5.143, 7.518, 6.038], [9.977, 2.309, 6.346], [5.045, 7.975, 11.781], [10.096, 9.942, 12.485], [0.486, 4.696, 12.846], [9.336, 6.486, 6.061], [7.905, 10.429, 8.365], [3.867, 0.336, 10.492], [2.366, 6.455, 7.255], [0.948, 1.643, 6.011], [5.872, 10.405, 12.242], [6.19, 1.132, 9.88], [7.331, 5.355, 7.126], [10.038, 7.286, 12.762], [8.602, 1.874, 5.537], [3.921, 3.636, 9.972], [1.222, 7.476, 7.8], [6.362, 3.542, 5.477], [3.753, 7.246, 6.901], [2.174, 0.802, 6.691], [5.794, 6.687, 11.039], [5.979, 4.816, 6.407], [10.334, 9.829, 8.286], [5.356, 10.391, 7.576], [4.13, 4.898, 9.003], [1.809, 9.721, 6.663], [4.015, 4.808, 12.453], [3.822, 3.494, 11.612], [3.577, 0.885, 5.87], [9.348, 0.845, 10.327], [3.839, 4.512, 17.032], [9.275, 8.571, 12.093], [8.545, 7.534, 8.256], [7.532, 5.684, 20.923], [7.45, 6.558, 17.207], [2.28, 6.803, 21.22], [2.31, 7.051, 19.12], [0.734, 7.018, 17.051], [9.282, 1.552, 21.221], [2.224, 9.6, 18.541], [7.53, 8.21, 20.731], [9.185, 4.33, 18.359], [4.03, 4.22, 22.32], [4.022, 2.963, 20.737], [5.78, 8.176, 22.683], [2.28, 1.554, 21.221], [5.704, 5.719, 15.167], [5.782, 6.802, 21.215], [4.029, 9.469, 22.318], [2.283, 5.369, 22.75], [0.404, 1.781, 17.172], [9.57, 0.705, 15.257], [0.527, 8.21, 20.734], [7.39, 8.13, 18.577], [2.503, 0.636, 16.771], [4.002, 3.119, 18.564], [5.784, 5.368, 22.744], [0.528, 2.96, 20.739], [7.554, 9.758, 17.336], [5.82, 0.467, 17.619], [5.781, 1.552, 21.22], [9.281, 2.924, 22.692], [2.278, 8.176, 22.689], [5.78, 0.116, 22.747], [2.282, 0.118, 22.748], [4.03, 0.437, 20.928], [7.53, 2.96, 20.736], [3.872, 7.064, 17.061], [9.452, 5.867, 16.773], [7.573, 3.162, 18.668], [0.553, 3.166, 18.602], [3.968, 8.527, 18.54], [5.737, 9.52, 19.031], [10.162, 9.522, 17.404], [0.53, 9.465, 22.319], [7.531, 9.464, 22.317], [9.281, 0.115, 22.748], [2.134, 1.917, 15.279], [4.275, 9.847, 16.988], [5.68, 7.014, 18.998], [9.103, 0.687, 17.178], [9.154, 7.411, 15.417], [7.531, 0.435, 20.93], [2.279, 5.703, 17.525], [5.492, 5.803, 17.137], [9.28, 8.173, 22.686], [0.656, 8.332, 18.62], [2.212, 4.366, 18.996], [7.532, 4.218, 22.316], [5.779, 1.809, 19.167], [9.28, 5.367, 22.746], [0.756, 4.437, 16.811], [0.531, 4.217, 22.323], [2.313, 1.866, 18.959], [5.78, 2.928, 22.688], [5.762, 8.269, 14.171], [0.531, 0.434, 20.928], [0.533, 5.682, 20.93], [2.279, 2.927, 22.693], [9.283, 6.801, 21.217], [4.022, 8.212, 20.734], [9.24, 1.764, 19.096], [4.03, 5.686, 20.929], [7.405, 1.895, 17.107], [9.271, 7.337, 19.039], [4.277, 1.8, 17.103], [5.928, 4.267, 18.429], [1.916, 9.661, 15.638], [6.875, 7.464, 10.138], [7.603, 6.342, 14.271], [8.89, 4.748, 15.278], [0.287, 2.734, 15.145], [4.272, 6.534, 13.65], [2.088, 6.861, 13.2], [0.017, 9.12, 15.146]]}, "structure_after_r2SCAN": {"cell_angstrom": [10.5, 10.5, 28.0], "elements": "O O O O Si O O Si Si Si O O Si O O O O Si Si O O O O O Si Si O Si O O O O O Si Si Si O Si Si Si Si O O O O O O Si O O O O O O O O O O Si Si Si O O Si O O Si O O O Si O O O Hf O O Hf O O O Hf O O Hf O Hf Hf O O O O Hf Hf Hf O O O Hf Hf O O O O O O O Hf Hf Hf Hf O O Hf Hf O O O O Hf O O Hf Hf O Hf O Hf O O O Hf O O O O O O Hf O O O O O O O O O Dy O Gd Gd O Dy", "tags": "0100101111100111011011101001101010000000011100100110101000010000011011102121121212222122211211122112222222111111122211111211211212121212222212111111111111", "positions_angstrom": [[6.782, 2.084, 7.49], [9.231, 8.424, 10.524], [2.41, 1.189, 8.287], [6.141, 0.869, 5.25], [0.632, 6.29, 12.406], [6.708, 7.78, 6.518], [6.3, 6.095, 12.303], [10.359, 0.74, 11.526], [10.306, 5.218, 9.787], [5.945, 9.019, 12.679], [2.211, 3.026, 11.828], [4.824, 8.987, 5.371], [7.979, 6.825, 6.936], [4.828, 2.396, 11.954], [4.766, 6.079, 9.9], [0.779, 6.157, 10.756], [10.348, 5.186, 8.172], [2.454, 0.33, 9.705], [8.346, 7.28, 9.789], [9.706, 1.882, 7.892], [1.276, 0.628, 10.787], [7.598, 8.667, 12.614], [8.819, 5.778, 10.178], [5.014, 4.557, 7.687], [5.16, 1.05, 11.133], [10.426, 5.354, 6.556], [1.465, 5.712, 6.104], [0.672, 3.411, 11.847], [2.224, 9.296, 9.253], [2.702, 5.34, 8.382], [0.064, 3.726, 10.372], [10.083, 3.88, 6.0], [10.36, 2.103, 12.437], [9.359, 0.531, 8.727], [7.016, 2.098, 5.877], [4.957, 0.007, 5.978], [5.346, 5.989, 5.428], [6.513, 0.741, 8.347], [1.21, 9.049, 8.01], [5.143, 7.518, 6.038], [9.977, 2.309, 6.346], [4.939, 8.118, 11.666], [9.951, 9.964, 12.523], [0.296, 4.681, 12.847], [9.336, 6.486, 6.061], [7.905, 10.429, 8.365], [3.803, 0.447, 10.521], [2.366, 6.455, 7.255], [0.948, 1.643, 6.011], [5.817, 10.543, 12.216], [6.142, 1.186, 9.854], [7.331, 5.355, 7.126], [9.792, 7.231, 12.745], [8.602, 1.874, 5.537], [3.897, 3.647, 9.968], [1.222, 7.476, 7.8], [6.362, 3.542, 5.477], [3.753, 7.246, 6.901], [2.174, 0.802, 6.691], [5.699, 6.796, 10.996], [5.979, 4.816, 6.407], [10.334, 9.829, 8.286], [5.356, 10.391, 7.576], [4.13, 4.898, 9.003], [1.809, 9.721, 6.663], [3.882, 4.912, 12.391], [3.739, 3.562, 11.605], [3.577, 0.885, 5.87], [9.299, 0.845, 10.319], [3.34, 5.146, 17.019], [9.136, 8.579, 12.114], [8.545, 7.534, 8.256], [7.001, 6.352, 20.861], [6.97, 7.178, 17.164], [1.75, 7.471, 21.158], [1.806, 7.706, 19.069], [0.235, 7.654, 17.046], [8.752, 2.219, 21.159], [1.707, 10.232, 18.468], [6.999, 8.878, 20.669], [8.67, 4.949, 18.343], [3.5, 4.887, 22.258], [3.491, 3.63, 20.675], [5.25, 8.843, 22.621], [1.749, 2.222, 21.159], [5.342, 6.027, 15.218], [5.252, 7.469, 21.153], [3.499, 10.136, 22.256], [1.752, 6.037, 22.688], [-0.123, 2.395, 17.15], [9.032, 1.305, 15.238], [-0.003, 8.877, 20.672], [6.878, 8.759, 18.521], [1.988, 1.274, 16.721], [3.488, 3.751, 18.524], [5.253, 6.035, 22.682], [-0.002, 3.628, 20.677], [7.027, 10.389, 17.295], [5.292, 1.097, 17.569], [5.251, 2.22, 21.158], [8.751, 3.592, 22.63], [1.747, 8.844, 22.627], [5.25, 0.784, 22.684], [1.751, 0.786, 22.686], [3.499, 1.105, 20.866], [6.999, 3.627, 20.674], [3.4, 7.677, 17.014], [9.007, 6.474, 16.802], [7.053, 3.78, 18.625], [0.054, 3.806, 18.558], [3.456, 9.161, 18.469], [5.204, 10.153, 18.962], [9.589, 10.146, 17.413], [-0.0, 10.133, 22.257], [7.001, 10.132, 22.255], [8.751, 0.782, 22.686], [1.648, 2.554, 15.258], [3.756, 10.471, 16.917], [5.177, 7.66, 18.949], [8.565, 1.33, 17.152], [8.74, 7.885, 15.333], [7.001, 1.103, 20.868], [1.796, 6.343, 17.502], [5.015, 6.404, 17.126], [8.749, 8.841, 22.624], [0.15, 8.979, 18.587], [1.709, 5.008, 18.965], [7.002, 4.886, 22.254], [5.263, 2.448, 19.112], [8.749, 6.035, 22.684], [0.271, 5.076, 16.826], [0.001, 4.884, 22.261], [1.786, 2.516, 18.906], [5.249, 3.595, 22.626], [5.546, 8.448, 14.096], [0.001, 1.101, 20.866], [0.002, 6.35, 20.868], [1.749, 3.594, 22.631], [8.752, 7.469, 21.155], [3.492, 8.88, 20.672], [8.695, 2.397, 19.048], [3.499, 6.354, 20.867], [6.877, 2.521, 17.067], [8.755, 7.964, 18.982], [3.755, 2.428, 17.083], [5.418, 4.897, 18.407], [1.34, 10.305, 15.621], [6.814, 7.516, 10.088], [7.249, 6.658, 14.287], [8.513, 5.21, 15.359], [-0.257, 3.352, 15.094], [4.006, 6.676, 13.59], [1.842, 6.875, 13.216], [-0.56, 9.743, 15.196]]}, "notes_on_the_results": {"known_limit": "Where our DFT code holds a lanthanide's 4f shell in the core, it uses pslibrary's PAW files with an added f projector. That projector was set by agreement with VASP, so a repeat in VASP isn't wholly independent. "}, "run_times": ["melt and quench of 2 cells with the learned potential PET-MAD, 64 runs (154 atoms): 1,922 to 4,210 s each on 4 vCPUs (AMD EPYC, Intel Xeon).", "r²SCAN relaxation in VASP, 128 runs (154 atoms): 624 to 10,352 s each on 16 vCPUs (AMD EPYC, Intel Xeon).", "HSE06 single point in VASP, 4 runs (154 atoms): 999 to 1,909 s each on 16 vCPUs (AMD EPYC, Intel Xeon)."]}